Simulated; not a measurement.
{"formula": "Hf3Si2", "space_group": "P4/mbm", "property": "relaxed structure and ground state", "method": {"name": "HSEsol", "program": "dft", "in_general": "The crystal is relaxed with density functional theory in a plane-wave PAW code, using HSEsol, a hybrid of PBEsol with a quarter of exact exchange at short range, with spin. DFT starts from a learned potential's guess (PET-MAD or PET-OMat) where that lies near the starting structure, and from the starting structure too where the guess goes far. A few collinear magnetic orders are tried wherever a moment survives, and the relaxation keeps the starting symmetry unless such an order lowers it. All this is at 0 K, for perfectly ordered crystals, without zero-point energy, spin–orbit coupling, a Hubbard U or long-range dispersion forces. Here r²SCAN relaxes each crystal first and searches its magnetic orders. HSEsol then relaxes it again on a coarser k-mesh, and its energy is corrected to the usual mesh by the change that r²SCAN shows between the two. In HSE06, where we tested it, that leaves an error of about 2 meV per atom in an insulator, and up to 20 in a metal. Where both functionals give a crystal no moments and a gap of over 0.15 eV, and r²SCAN shows that the coarser mesh displaces its structure, that is corrected in the same way.", "caveats": ["HSEsol keeps HSE06's screening length, which HSE06's authors chose partly by its agreement with 13 solids' measured band gaps."]}, "notes": ["HSEsol began from r²SCAN's result, and ran on a coarser k-mesh. Its energy is corrected to the usual mesh by the change that r²SCAN shows between the two, which in a metal leaves it uncertain by 5 to 20 meV per atom."], "values": {"volume_Å3_per_atom": 17.69, "density_g_per_cm3": 11.11, "formation_energy_eV_per_atom": -0.904, "band_gap_eV": 0.0, "magnetic_order": "none"}, "structure": {"cell": {"a": 6.961, "c": 3.651}, "sites": [["Hf", "2a", 0, 0, 0], ["Hf", "4h", 0.173, 0.673, 0.5], ["Si", "4g", 0.376, 0.876, 0]], "relaxed_in": "HSEsol", "starting_structure": "a calculated one from the Materials Project", "before_relaxation": {"space_group": "P4/mbm", "cell": {"a": 6.99, "c": 3.663}, "sites": [["Hf", "2a", 0, 0, 0], ["Hf", "4h", 0.1732, 0.6732, 0.5], ["Si", "4g", 0.3764, 0.8764, 0]]}}, "notes_on_the_results": {"notes": ["Relaxed Hf₃Si₂: space group P4/mbm, 10 atoms in the primitive cell, 17.69 Å³ per atom, 11.11 g/cm³", "Neighbours: Hf1 has 4 Si at 2.76 Å and 10 Hf (8 at 3.16 and 2 at 3.65 Å). Hf2 has 6 Si (2 at 2.71 and 4 at 2.78 Å) and 11 Hf at 3.16 to 3.65 Å. Si has 1 Si at 2.44 Å and 8 Hf (2 at 2.71, 2 at 2.76 and 4 at 2.78 Å).", "Formation energy: −0.904 eV per atom, from hcp Hf (space group P6_3/mmc) and Si (space group Fd-3m).", "Magnetism: no moments. No lower state with moments came from a search in r²SCAN.", "r²SCAN had relaxed the crystal to 17.93 Å³ per atom.", "Band gap (HSEsol): none, so it is a metal."]}, "run_times": {"this_calculation": ["r²SCAN single point, 10 runs: from 5 s (10 atoms, 64 k-points) to 39 s (20 atoms, 96 k-points, spin-polarised, light settings) on 4 vCPUs, summing to 2.6 min.", "r²SCAN single point, 3 runs (10 atoms, 180 k-points, spin-polarised, light settings): 8 to 14 s each on 16 vCPUs, summing to 31 s.", "r²SCAN single point, 2 runs: 3 s (10 atoms, 450 k-points) and 3 s (20 atoms, 96 k-points, spin-polarised, light settings) on one H100 GPU.", "r²SCAN relaxation, 2 runs (10 atoms, 216 k-points, spin-polarised, 6 steps): 41 to 88 s each on 4 vCPUs.", "HSEsol relaxation (10 atoms, 64 k-points, 5 steps): 5.6 min on 16 vCPUs (AMD EPYC).", "Together these used 2.0 vCPU-hours and 6 s of an H100."]}}